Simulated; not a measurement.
{"formula": "Rb3PaSn2S6", "space_group": "C2/m", "property": "spin–orbit splittings at the band edges", "method": {"name": "r²SCAN with spin–orbit coupling", "program": "dft", "known_error": "In our tests on 11 semiconductors with no atom heavier than tellurium, r²SCAN's split-off energies were typically 5% under the measured ones (in Carrier and Wei, arXiv:cond-mat/0403409), while its gaps are usually too narrow, and its spin splittings have had only one test against measurement (Sakano et al., arXiv:1205.3005)."}, "notes": ["The bands, and so the gap, were made self-consistent with spin–orbit coupling, with no atom moved.", "The crystal has an inversion, which with time reversal keeps every level twofold, so no band's spins are split.", "Coordinates of k are in the reciprocal axes of the conventional cell.", "The remaining notes are on the crystal's structure and ground state.", "Few compounds of Pa have been made, so a missing competing phase is likelier than usual.", "The gap in r²SCAN+rVV10 is typically 20 to 30% too narrow, by our tests.", "With spin–orbit coupling a gap in r²SCAN+rVV10 is usually too narrow, so it needn't be nearer the real one than the gap without."], "values": {"r²SCAN_gap_without_the_coupling_eV": 1.3, "r²SCAN_gap_with_the_coupling_eV": 1.14, "valence_top_at": "near k = (0.02, 0, −0.27)", "conduction_bottom_at": "near k = (0.67, 0, −0.08)", "valence_spin_splitting_meV": 0, "valence_spin_splitting_coefficient_α_eV_Å": 0, "conduction_spin_splitting_meV": 0, "conduction_spin_splitting_coefficient_α_eV_Å": 0}, "structure": {"cell": {"a": 7.285, "b": 12.579, "c": 7.798, "beta": 107.92}, "sites": [["Rb", "2a", 0, 0, 0], ["Rb", "4g", 0, 0.3233, 0], ["Pa", "2d", 0, 0.5, 0.5], ["Sn", "4h", 0, 0.1654, 0.5], ["S", "4i", 0.2586, 0, 0.6979], ["S", "8j", 0.2186, 0.3456, 0.6937]], "relaxed_in": "r²SCAN+rVV10", "starting_structure": "a calculated one from the Alexandria database"}, "ground_state": {"method": "r²SCAN+rVV10", "program": "dft", "energy_above_hull_meV_per_atom": 0, "magnetic_order": "none"}, "notes_on_the_results": {"notes": ["Without the coupling, the conduction edge at the zone-boundary point k = (0, 1, 0.5) has three levels within 273 meV. With it, the second pair of levels there lies 322 meV higher than the first, and the third 414 meV higher. The closest fit to one threefold level has a split-off energy of 306 meV. That doesn't count as a value, since they may be unrelated f levels of Pa.", "Without the coupling, the valence edge isn't a threefold level that lies clear of the other bands, so it gets no split-off energy."]}, "run_times": {"this_property": ["r²SCAN single point, 2 runs (12 atoms): 11 s (30 k-points) and 26 s (5×5×5 k-mesh) on 4 vCPUs (Intel Xeon).", "r²SCAN single point with band energies (12 atoms, 30 k-points, bands at 70 k-points): 9 s on 16 vCPUs (Intel Xeon).", "r²SCAN single point with band energies, 2 runs (12 atoms, 30 k-points): 18 s (bands at 33 k-points) and 19 s (bands at 15 k-points) on 4 vCPUs (Intel Xeon).", "r²SCAN+SOC single point with band energies (12 atoms, 30 k-points, with a search for the band edges over many further k-points): 20 s on 16 vCPUs (Intel Xeon).", "Together these used 13 vCPU-minutes."]}}